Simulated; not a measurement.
{"film": "Co", "face": "Co(0001)", "precursor": "CoH(PF3)4", "co_reactants": ["chd"], "abbreviations": {"chd": "1,3-cyclohexadiene, C6H8", "C6H6": "benzene, C6H6"}, "about": "A calculated cycle of thermal atomic layer deposition (ALD), in growth on one face of the film itself, so it says nothing of nucleation on another material. Its values are calculated, and use a measurement only where they say so. The precursor and the process may never have been tried, and volatility wasn't calculated. * marks an adsorbed species, (g) a gas and (s) a solid. Formulas show which atoms are joined, and no multiple bonds.", "caveat": "In rev-vdW-DF2's tests of this slab with Cl, CO and an adatom, a finer k-mesh than the energies' moved an energy of adsorption by up to 0.02 eV (1.2%), a wider cell (where the site was the same) by 0.01 eV (0.7%), and more held layers by 0.02 eV (0.9%), where the percentages are of those energies' mean size. r²SCAN+rVV10 makes the clean slab a stronger magnet than rev-vdW-DF2 does (1.80 μB an atom against 1.67), and can stand apart on it: counted from CH₄ and H₂, it puts a C atom 0.67 eV higher, against at most 0.13 on the pure metals without spin.", "series": ["Thermal ALD on Co(0001) with chd, in which the metal's precursor changes", "Thermal ALD on Co(0001) from CoH(PF3)4, in which the co-reactant changes", "Thermal ALD from CoH(PF3)4 and chd, in which the film or its face changes"], "conditions": "CoH(PF3)4 at 10 Pa for 2 s, then chd at 100 Pa for 10 s, each followed by 5 s in vacuum.", "method": {"slab": "The slab was cut from the crystal at rev-vdW-DF2's lattice (a = 2.478, c = 4.003 Å), and is 6.0 Å thick, with its lowest 50% of atoms held. It's a magnet in rev-vdW-DF2, with up to 1.7 μB on an atom, and the learned potentials that proposed its structures take no spin.", "dft": "Plane-wave PAW DFT in our DFT code. Each adsorbed fragment and each step was calculated alone on a slab about 11 to 14 Å wide. Learned potentials proposed poses and paths, and rev-vdW-DF2 gave the structures and the adsorbates' harmonic vibrations. r²SCAN+rVV10, optB88-vdW and RPBE are single points on those. optB88-vdW is close kin to rev-vdW-DF2, so their agreement shows little. RPBE has no dispersion, and can leave a molecule unbound on those structures, which acts as a false barrier to its landing, so its kinetics means little for bulky precursors.", "network": "The steps were listed by rule: the loss of each ligand, the scissions of small fragments, chosen transfers of H and of ligands, and the ways to volatile products. A step outside that list may be faster. A metal complex or silane that any of our cycles doses is taken only in the pose in which it lands, even where a step makes it on the face. Some have a form that is lower by 0.2 to about 2 eV, so such a step can be far too slow. A larger ligand breaks down only by the one or two routes that a rough search with the learned potential PET-MAD found easiest, and takes H in one order. That choice matters: for one Ru precursor, adding other cycles' carbon fragments cut the growth 7 to 600 times, and the precursor's own deposition thousands of times.", "rates": "Harmonic transition-state theory, on the adsorbates' own modes less a saddle's lowest, with those under 50 cm⁻¹ raised to that, and ideal gases with their full entropy. There's no tunnelling, and equivalent paths count once. Diffusion and a molecule's landing in its adsorbed state are assumed to have no barrier. An atom joins or leaves a solid, with no barrier, as a bare adatom. On a flat face a lone one usually lies well above the solid, so the last ligand may leave more easily at a real step or island. A metal atom can also do so with one of the face's O, as at a kink, and in a further run with one halogen. Either can give etching, which may or may not be real. Where DFT's layers of a compound film's own elements, or of Al or Zn, gather into islands, atoms also pass straight between those and the solids, which can speed etching as well as growth, though a step's values are a lone adatom's. Other atoms first have to leave theirs.", "simulation": "Our own mean-field rate equations, with 15 sites a nm² and nothing fitted to measurements, ran from the clean face for up to 100 cycles. Residues can go on building up for thousands, so even a growth that isn't marked as still changing may later fall, or stop. By-products never return, one with a metal, Si or B but no C or H leaves no faster than its vapour pressure in that functional allows (where it isn't also a reactant, and the calculated solids and 100 Pa of O2 can make it up; RPBE's is often many powers of ten above the others', and can give false etching), and the face keeps its structure. In a cycle, residues stay on top and block the face, and a solid that their chemical potentials favour is only noted. The precursor was also run by itself, on the steps that all its cycles on this face share, and once more with its metal's carbides, nitrides, oxides and phosphides free to grow and one atomic layer of the film within reach. Any carbon of its own can also become graphite, with no barrier, in a third such run, and in no other. In those three its own O, and its N except on a nitride, are crowded as its other fragments are. No other solid has a surface of its own, so the model can miss the growth of an oxide that ends a real window. The cycles ended sooner only where they repeated exactly, or were very slow to integrate. Any others are marked as still changing if their deposit varied by over 5% plus 0.005 atoms a nm² in the last 30, unless they swing. A swing's mean can depend on the time steps. Bare foreign adatoms that are under 1e-20 a site name no solid, unless the face also holds islands of them, or bare carbon chains.", "crowding": "A fragment's binding weakens as in DFT's layers of it, or of one with the same two or more atoms other than H, and steeply beyond the densest, which a small cell can make too sharp for a large ligand. Any other, and NH3, is raised by the layer's spreading pressure times its van der Waals footprint, and if it's volatile by at most its binding. Any attraction in DFT's layers is left out, unless single atoms gather into islands. A gas with a calculated vapour pressure counts as volatile above 1e-4 Pa, a sharp switch that can itself start or stop the growth. Only this cycle's own layers lend their curves, so another cycle on this face may crowd the same fragment differently. A molecule that may lie on top of the layer takes almost no room, so one that evaporates slowly can pile up past a layer. A metal complex's saddle is raised as its reactants are, and any other by the mean of its two sides. There are no hydrogen bonds between unlike species, so NH3 and H2O are hindered too much. In 5678 of our rev-vdW-DF2 calculations of a fragment or a saddle in a layer of another, made after this rule was chosen, the mean rise was 0.52 eV, and 0.80 eV by this rule, whose mean error was 0.50 eV (77% of the rises' mean size). 40% of those layers were of O, CO, Cl or F, and 75% on pure metals. A full layer can jam, since a step's products need their whole size in it, which can give a false lack of growth. Growth can be very sensitive to those sizes: making one residue 7% smaller cut one cycle's a hundredfold, and giving fragments that differ only in H their own sizes, in place of one, moved some onsets by over 200 K, in several functionals alike. The model also assumes that H crowds only H, that bare metal atoms crowd only each other, that a co-reactant's own O, N, halogen, Si, B, Al or Zn species crowd only each other (but for O beside a halide or oxide precursor), and that all the rest crowd each other. In DFT's layers those groups do crowd each other. The assumption stands in for a real layer's defects and for reactions on top of it, so the groups' amounts can add up to more than a real face holds. One further run has a single group. Where a layer was calculated in two cells, and its lone fragment binds more strongly in the wider one than in the narrower, that gain is left out, as is any smaller repulsion."}, "checks_against_measurements": ["This model missed our pass mark against published processes (70% of each outcome right, and temperatures within 50 K, better than guessing their median and 75% in order). So did an earlier version, whose cases guided its changes. It ran at its own doses, on flat faces, and is fitted to no case, but wasn't built blind to any. Growth counted, self-limited or not, at any temperature that the paper tried, unless one foreign solid stayed favoured. The figures are rev-vdW-DF2's. Its new cases are too few for a pass. Of 6 processes that grew the metal, it grew it in 3, but all of those are just old cases with one more dose. In 6 that grew an oxide or a nitride, it grew no metal, but nothing else either. For 7 precursors, its temperatures of decomposition were a mean 219 K from the published ones (42% of the absolute temperature; +162 K with its sign), or 120 K (23%; +40 K) if their carbon can become graphite, against 85 K for guessing their median. Many of the published ones are only upper bounds, and one is disputed. On the old cases, which are no test of the changes, it grew the metal in 19 of the 24 that did (RPBE in 4, and rev-vdW-DF2 in 2 if every adsorbate crowds every other), and wrongly in 3 of the 11 that didn't. It was off by 78 K (16%; +58 K) in 18 lowest reported temperatures of growth, against 47 K for guessing, and by 267 K (50%; +255 K) in 8 of decomposition, or 126 K (24%; +37 K) with graphite, against 86 K. Temperatures outside 50 to 650 °C count as those ends, and without graphite 9 of the 15 precursors didn't decompose below 650 °C. Most of the processes that grew the metal burn the ligands of Ru, Rh or Ir, and none confirms the model's growth from a chloride, or of a silicide or an aluminide.", "The model also missed our pass mark on published processes for Co, Cu, Ni, Pt, W and four nitrides, with no silicide or aluminide among them. They were listed beforehand, but the model was then changed after runs on closely related cycles, and a few weren't calculated. In rev-vdW-DF2 it grew the metal in 13 of 15 that did (7 if every adsorbate crowds every other, and 4 in RPBE), though two of those were only a Cu precursor's own decomposition. The count stayed at 13 until more of nitrogen's steps were added, which made it 14, but that came after these results had been seen, so the gain is no test. It grew the metal in just 2 of 12 more that had been set aside as poorer tests. It grew a conducting nitride in 2 of 10 that did, and only from 450 °C. Of 28 that gave an oxide, another nitride or nothing, it wrongly grew the conductor in 11 (4 with that crowding), and nothing in 14. With O₂ or O₃ as the only co-reactant, all 12 processes of Co, Cu, Ni and W really gave oxides, but it gave the metal in 7. It was off by a mean 122 K (23% of the absolute temperature; +89 K with its sign) in 11 lowest reported temperatures of growth, most of all on the nitrides, against 79 K for guessing their median. In 11 temperatures of decomposition, many only bounds and none on Cu or Ni, it was off by 264 K (51%; +264 K), or 135 K (26%; +84 K) with graphite, against 66 K. Those figures count as 650 °C the 2 that didn't grow below that, and the 7 that didn't decompose (1 with graphite).", "Against the tabulated enthalpies of 26 whole reactions of 12 precursors (halides, carbonyls and RuO₄), for each molecule of precursor, the mean absolute error was 1.57 eV (47% of the mean size) in rev-vdW-DF2, 1.59 (47%) in r²SCAN+rVV10, 1.94 (57%) in optB88-vdW and 1.76 (52%) in RPBE. Every one was too far uphill in every method, so the methods' spread doesn't show this error. VASP repeated three of them in all but RPBE, and was a further 0.05 to 0.36 eV uphill (2% to 13% of the error). In rev-vdW-DF2, 93 differences between them of over 0.3 eV (5.1 on average) were 15% off, and 95% had the right sign. So rev-vdW-DF2 missed our pass mark (0.5 eV and 15%). For 3 that burn two precursors' ligands, the mean absolute error was 5.53 eV (8.9% of the mean size) in rev-vdW-DF2, 4.46 (7.1%) in r²SCAN+rVV10, 5.67 (9.1%) in optB88-vdW and 4.88 (7.8%) in RPBE. So rev-vdW-DF2 missed our pass mark (the same).", "Against 15 barriers of small molecules on Ru, Rh, Ir and NiAl, derived from measurements (three are those of functionals that match molecular beams, one of them RPBE), the mean absolute error was 0.41 eV (46% of the mean size) in rev-vdW-DF2, 0.50 (55%) in r²SCAN+rVV10, 0.35 (39%) in optB88-vdW and 0.16 (18%) in RPBE. On average rev-vdW-DF2 put the 7 from the gas 0.56 eV (77%) too low, the 5 splittings on the surface 0.29 eV (31%) too low and the 3 recombinations 0.28 eV (22%) too high. In rev-vdW-DF2, 29 differences between them of over 0.2 eV (0.87 on average) were 58% off, and 86% had the right sign. So rev-vdW-DF2 missed our pass mark (0.2 eV and 25%, with differences under 50% off and 85% right in sign). RPBE met it. Trends between faces are barely tested. No measured case had a halogen, a precursor or a large ligand, or was on Mo or a silicide.", "Against 9 binding energies of H, O and small molecules on Ru, Rh and Ir, derived from measurements, the mean absolute error was 0.33 eV (29% of the mean size) in rev-vdW-DF2, 0.49 (43%) in r²SCAN+rVV10, 0.33 (29%) in optB88-vdW and 0.29 (25%) in RPBE. In rev-vdW-DF2, all of them were too strong. RPBE's error is mostly that of NH₃ and two alkanes, which it binds too weakly or not at all. In rev-vdW-DF2, 7 differences between them of over 0.2 eV (0.61 on average) were 25% off, and 100% had the right sign. So rev-vdW-DF2 missed our pass mark (0.2 eV and 25%, with differences under 50% off and 85% right in sign). Trends between faces are barely tested. No measured case had a halogen, a precursor or a large ligand, or was on Mo or a compound."], "this_network": {"fragments": 63, "steps": {"with a saddle": 76, "with no saddle on their lowest proposed path": 1, "with an estimated top": 1, "dropped, since a fragment of theirs falls apart by itself": 2}, "layers": 9}, "how_steps_are_given": "Each functional's list is the reaction energy and the barrier (electronic, in eV), and log10 of the rate constant per second at 200, 300 and 400 °C. All are for the bare face, and count from reactants that lie apart, so crowding changes them. A rate is the constant times each reactant's coverage, and a landing's is for one site at its dose's pressure. The bonds and the prefactor are rev-vdW-DF2's, and the prefactor goes with the electronic barrier at 300 °C. The lists of fastest steps rank only scissions, chosen transfers and desorption, and not additions or most other reverse steps, which may be faster.", "cycle": {"simulation": "rev-vdW-DF2's at 100 °C", "outcome": "unlimited growth, with solid C favoured", "its last cycle's balance for each Co atom, to two figures, without traces but with side reactions, which an endless supply of gas can make huge": "CoH(PF3)4(g) + 9.6e+07 chd(g) → Co(s) + 220 cyclo[CH2CH2CH2CH2CHCH](g) + 9.6e+07 C6H6(g) + 4 PF3(g) + 9.6e+07 H2(g)", "route": "One closed route along that cycle's net flows, for one unit of Co. Others run beside it, so its net reaction needn't be the balance. On balance this route takes up no chd.", "net": {"reaction": "CoH(PF3)4(g) → Co(s) + 4 PF3(g) + 1/2 H2(g)", "electronic energy, and free energy at 200, 300 and 400 °C with each gas at 1 bar, in eV": {"rev-vdW-DF2": [2.09, -0.84, -1.39, -1.93], "r²SCAN+rVV10": [2.85, -0.08, -0.63, -1.17], "optB88-vdW": [2.04, -0.89, -1.44, -1.98], "RPBE": [1.43, -1.5, -2.05, -2.58]}, "agreement": "The functionals agree on the sign at 300 °C, where they differ by up to 1.42 eV, or 103% of its mean size.", "by_other_methods": {"about": "Enthalpy at 298 K, partly from measurement. The gases and the solid's free atoms are in each method, in Gaussians, with rev-vdW-DF2's vibrations. The atoms condense by their elements' measured enthalpies of sublimation (CRC Handbook, 2000), and a compound forms from its elements in rev-vdW-DF2. It has no spin–orbit coupling, whose lowering of a heavy atom would put deposition further downhill. No rate or simulation uses it. Against the tabulated enthalpies of 12 reductions of gaseous halides and oxides by H₂, the mean absolute error was 0.46 eV (20% of the mean size) in ωB97M-V, 0.55 (23%) in ωB97M(2) and 0.35 (15%) in CCSD(T). So ωB97M-V missed our pass mark (0.5 eV and 15%). On the 26 reactions by which the slabs' methods were checked, the mean absolute error was 0.72 eV (21% of the mean size) in ωB97M-V, 0.85 (25%) in ωB97M(2) and 0.32 (9.4%) in CCSD(T). On the 3 that burn ligands, the mean absolute error was 1.68 eV (2.7% of the mean size) in ωB97M-V, 1.68 (2.7%) in ωB97M(2) and 0.32 (2.1%) in CCSD(T) (on the 1 that gave a value). No scored case had Rh or Ir. The double hybrid ωB97M(2) can break down on Ni and Co complexes: it gives 4.0 eV for Ni(CO)4 → Ni + 4 CO, over twice CCSD(T)'s 1.9. No scored case had Co.", "enthalpy_at_25_°C_eV": {"ωB97M-V": 0.78, "ωB97M(2)": 4.07}}}, "doses": [{"dose": "CoH(PF3)4", "sum": "CoH(PF3)4(g) → Co(s) + 4 PF3(g) + 1/2 H2(g)", "steps": [{"step": "CoH(PF3)4(g) → CoH(PF3)4*", "rev-vdW-DF2": [-0.56, 0.0, 3.6, 3.5, 3.0], "r²SCAN+rVV10": [-0.76, 0.0, 3.6, 3.6, 3.5], "optB88-vdW": [-0.78, 0.0, 3.6, 3.6, 3.5], "RPBE": [0.36, 0.36, -5.4, -4.5, -3.8]}, {"step": "CoH(PF3)4* → Co(PF3)4* + H*, with no saddle by assumption", "note": "Many starts of CoH(PF3)4* fell apart as they relaxed on the learned potential PET-MAD, so the simulation lets it split and rejoin with no saddle, beside any path that has one. DFT didn't test that.", "reaction_energy_eV": {"rev-vdW-DF2": -0.72, "r²SCAN+rVV10": -1.08, "optB88-vdW": -0.59, "RPBE": 0.84}}, {"step": "Co(PF3)4* → Co(PF3)3* + PF3*", "rev-vdW-DF2": [-1.74, 0.55, 7.6, 8.5, 9.2], "r²SCAN+rVV10": [-1.83, 0.74, 5.5, 6.9, 7.8], "optB88-vdW": [-1.69, 0.6, 7.0, 8.1, 8.9], "RPBE": [-1.85, 0.78, 5.1, 6.5, 7.5], "bonds_at_the_saddle": "Co–P 2.83 Å", "log10_prefactor": 13.3}, {"step": "Co(PF3)3* → Co(PF3)2* + PF3*", "rev-vdW-DF2": [-0.19, 0.36, 8.6, 9.3, 9.7], "r²SCAN+rVV10": [-0.03, 0.42, 7.9, 8.7, 9.3], "optB88-vdW": [-0.18, 0.38, 8.4, 9.1, 9.6], "RPBE": [-0.28, 0.47, 7.5, 8.3, 8.9], "bonds_at_the_saddle": "Co–F 2.64 Å", "log10_prefactor": 12.5}, {"step": "Co(PF3)2* → Co(PF3)* + PF3*", "note": "In DFT further bonds parted beyond its top.", "rev-vdW-DF2": [-0.12, 0.19, 10.9, 11.2, 11.4], "r²SCAN+rVV10": [-0.13, 0.14, 11.4, 11.6, 11.8], "optB88-vdW": [-0.1, 0.22, 10.6, 10.9, 11.2], "RPBE": [-0.32, 0.16, 11.1, 11.4, 11.6], "bonds_at_the_saddle": "Co–P 2.86 Å", "log10_prefactor": 12.8}, {"step": "Co(PF3)* → Co* + PF3*", "note": "Its lowest proposed path had no saddle. Any further barrier is the height of a pose on that path over the lowest one.", "rev-vdW-DF2": [-0.09, 0.0, 12.6, 12.5, 12.5], "r²SCAN+rVV10": [-0.09, 0.0, 12.4, 12.4, 12.3], "optB88-vdW": [-0.09, 0.0, 12.7, 12.6, 12.5], "RPBE": [-0.2, 0.0, 13.0, 12.9, 12.8], "log10_prefactor": 12.5}, {"step": "PF3* → PF3(g)", "times": "4", "rev-vdW-DF2": [1.5, 1.5, 1.5, 4.0, 5.8], "r²SCAN+rVV10": [1.77, 1.77, -1.5, 1.6, 3.8], "optB88-vdW": [1.48, 1.48, 1.6, 4.1, 5.9], "RPBE": [0.85, 0.85, 8.3, 9.7, 10.6], "log10_prefactor": 17.2}, {"step": "2 H* → H2*, with no saddle by assumption", "times": "1/2", "note": "Many starts of H2* fell apart as they relaxed on the learned potential PET-MAD, so the simulation lets it split and rejoin with no saddle, beside any path that has one. DFT didn't test that.", "reaction_energy_eV": {"rev-vdW-DF2": 0.81, "r²SCAN+rVV10": 0.94, "optB88-vdW": 0.78, "RPBE": 0.78}}, {"step": "H2* → H2(g)", "times": "1/2", "rev-vdW-DF2": [0.29, 0.29, 11.6, 12.0, 12.3], "r²SCAN+rVV10": [0.34, 0.34, 11.0, 11.6, 11.9], "optB88-vdW": [0.22, 0.22, 12.4, 12.7, 12.9], "RPBE": [0.02, 0.02, 13.0, 13.1, 13.1], "log10_prefactor": 14.6}, {"step": "Co* → Co(s)", "reaction_energy_eV": {"rev-vdW-DF2": -1.03, "r²SCAN+rVV10": -0.95, "optB88-vdW": -0.98, "RPBE": -0.94}}]}]}, "competing_reactions": {"fastest_steps_of_each_reactant_and_ligand": {"CoH(PF3)4*": [{"step": "CoH(PF3)4* → Co(PF3)4* + H*, with no saddle by assumption", "values": "as above"}, {"step": "CoH(PF3)4* → CoH(PF3)4(g)", "rev-vdW-DF2": [0.56, 0.56, 12.2, 13.1, 13.1], "r²SCAN+rVV10": [0.76, 0.76, 10.1, 11.3, 12.1], "optB88-vdW": [0.78, 0.78, 9.9, 11.1, 12.0], "RPBE": [-0.36, 0.0, 13.0, 13.1, 13.1], "log10_prefactor": 18.0}, {"step": "CoH(PF3)4* → Co(PF3)4* + H*", "rev-vdW-DF2": [-0.72, 0.32, 10.6, 11.0, 11.3], "r²SCAN+rVV10": [-1.08, 0.26, 11.2, 11.5, 11.8], "optB88-vdW": [-0.59, 0.31, 10.7, 11.1, 11.4], "RPBE": [0.84, 0.99, 3.1, 4.6, 5.7], "bonds_at_the_saddle": "Co–H 1.84 Å", "log10_prefactor": 13.8}], "chd*": [{"step": "chd* → cyclo[CH2CHCHCHCHCH]* + H*", "rev-vdW-DF2": [-0.52, 0.12, 12.6, 12.7, 12.7], "r²SCAN+rVV10": [-0.55, 0.08, 13.0, 13.0, 13.0], "optB88-vdW": [-0.48, 0.2, 11.8, 12.0, 12.2], "RPBE": [-0.37, 0.25, 11.3, 11.6, 11.8], "bonds_at_the_saddle": "C–H 1.39 Å", "log10_prefactor": 13.8}, {"step": "chd* → cyclo[CCHCH2CH2CHCH]* + H*", "rev-vdW-DF2": [0.2, 0.65, 7.7, 8.7, 9.4], "r²SCAN+rVV10": [0.28, 0.76, 6.4, 7.7, 8.5], "optB88-vdW": [0.22, 0.69, 7.2, 8.3, 9.1], "RPBE": [0.22, 0.68, 7.3, 8.4, 9.1], "bonds_at_the_saddle": "C–H 1.70 Å", "log10_prefactor": 14.4}, {"step": "chd* → chd(g)", "rev-vdW-DF2": [1.77, 1.77, -1.0, 2.3, 4.5], "r²SCAN+rVV10": [1.9, 1.9, -2.4, 1.1, 3.6], "optB88-vdW": [1.6, 1.6, 0.7, 3.7, 5.8], "RPBE": [-0.02, 0.0, 13.0, 13.1, 13.1], "log10_prefactor": 17.8}], "PF3*": [{"step": "PF3* → PF2* + F*", "rev-vdW-DF2": [0.04, 1.02, 2.2, 4.1, 5.4], "r²SCAN+rVV10": [-0.1, 1.09, 1.4, 3.4, 4.8], "optB88-vdW": [0.06, 1.04, 2.0, 3.9, 5.2], "RPBE": [0.24, 1.2, 0.3, 2.5, 4.0], "bonds_at_the_saddle": "P–F 2.15 Å", "log10_prefactor": 13.0}, {"step": "PF3* → PF3(g)", "values": "as above"}]}, "the_precursor_alone": {"about": "One dose and purge of the precursor on the clean face at 400 °C, in rev-vdW-DF2's simulation.", "gases_given_off_less_taken_up_per_nm2": {"PF3(g)": 380, "CoH(PF3)4(g)": -96, "H2(g)": 43, "HF(g)": 9.2}, "left_on_each_nm2": {"P*": 3.2, "F*": 0.34}, "one_of_its_routes": "CoH(PF3)4(g) → Co(s) + 4 PF3(g) + 1/2 H2(g)", "steps": [{"step": "CoH(PF3)4(g) → CoH(PF3)4*", "values": "as above"}, {"step": "CoH(PF3)4* → Co(PF3)4* + H*, with no saddle by assumption", "values": "as above"}, {"step": "Co(PF3)4* → Co(PF3)3* + PF3*", "values": "as above"}, {"step": "Co(PF3)3* → Co(PF3)2* + PF3*", "values": "as above"}, {"step": "Co(PF3)2* → Co(PF3)* + PF3*", "values": "as above"}, {"step": "Co(PF3)* → Co* + PF3*", "values": "as above"}, {"step": "PF3* → PF3(g)", "times": "4", "values": "as above"}, {"step": "2 H* → H2*, with no saddle by assumption", "times": "1/2", "values": "as above"}, {"step": "H2* → H2(g)", "times": "1/2", "values": "as above"}, {"step": "Co* → Co(s)", "values": "as above"}]}, "by_thermodynamics": {"about": "Each reactant's most favourable overall reaction by itself or with the film, whatever its rate, among the calculated solids and this network's gases, by rev-vdW-DF2's free energy at 300 °C.", "CoH(PF3)4": {"reaction": "CoH(PF3)4(g) → 1/3 Co2P(s) + 1/3 Co(s) + 11/3 PF3(g) + HF(g)", "electronic energy, and free energy at 200, 300 and 400 °C with each gas at 1 bar, in eV": {"rev-vdW-DF2": [1.97, -1.01, -1.58, -2.14], "r²SCAN+rVV10": [2.84, -0.13, -0.7, -1.27], "optB88-vdW": [2.02, -0.96, -1.53, -2.09], "RPBE": [1.36, -1.61, -2.18, -2.75]}, "agreement": "The functionals agree on the sign at 300 °C, where they differ by up to 1.48 eV, or 99% of its mean size."}, "chd": {"reaction": "chd(g) → 4 C(s) + 2 CH4(g)", "electronic energy, and free energy at 200, 300 and 400 °C with each gas at 1 bar, in eV": {"rev-vdW-DF2": [-2.61, -3.19, -3.29, -3.38], "r²SCAN+rVV10": [-2.76, -3.33, -3.44, -3.53], "optB88-vdW": [-2.65, -3.22, -3.32, -3.42], "RPBE": [-2.14, -2.71, -2.81, -2.91]}, "agreement": "The functionals agree on the sign at 300 °C, where they differ by up to 0.63 eV, or 20% of its mean size."}}, "decomposition_in_the_gas": {"method": "Single points in Gaussian bases in our DFT code, on PBE0-D3(BJ) structures, for the single steps that a search with the learned potential OrbMol-v2 found likeliest. Saddles have transition-state theory's rates, and bonds that break without one a ceiling, from rejoining at every collision. The rates are for 10 Pa of the vapour in 100 Pa of N2, and are forward ones alone, so less is lost where the products rejoin. Surfaces, chains and routes of several steps aren't counted, and can be far faster. Against 5 measured rates of silanes' and aluminium alkyls' eliminations at high pressure, the rates were off by a mean factor of 18.1 in ωB97M-V, 19.8 in PBE0-D3(BJ) and 86.0 in r²SCAN-D4. As free-energy barriers, in ωB97M-V, 8 differences between them of over 0.2 eV (0.68 on average) were 29% off, and 100% had the right sign. So ωB97M-V missed our pass mark (tenfold, with differences under 50% off and 85% right in sign). No transition metal's rate was checked, nor the slowing at low pressure. These rates aren't in the simulation.", "CoH(PF3)4": {"fastest_at_400_°C": "CoH(PF3)4 → CoH(PF3)3 + PF3", "log10 of a ceiling on the calculated channels' forward rate per second at 200, 300 and 400 °C": {"ωB97M-V": [-0.3, 3.3, 5.7], "PBE0-D3(BJ)": [-1.5, 2.3, 5.0], "r²SCAN-D4": [-3.6, 0.6, 3.5], "ωB97M(2)": [-6.0, -1.4, 1.8], "CCSD(T)": [-2.4, 1.6, 4.3]}}, "chd": {"fastest_at_400_°C": "chd → cyclo[CH2CHCHCHCHCH] + H", "doubts": ["A molecule with a ring or a multiple bond often falls apart fastest by a shift of hydrogen, a retro-ene step or its ring's opening, which the total lacks."], "log10 of a ceiling on the calculated channels' forward rate per second at 200, 300 and 400 °C": {"ωB97M-V": [-17.9, -11.9, -7.6], "PBE0-D3(BJ)": [-15.8, -10.2, -6.2], "r²SCAN-D4": [-14.8, -9.3, -5.4], "ωB97M(2)": [-18.4, -12.3, -7.9], "CCSD(T)": [-18.5, -12.3, -8.0]}}}}, "simulated_growth": {"about": "Simulated every 25 °C. Growth is the metal's atoms a nm² in the last cycle, and counts from 0.15. It's unlimited, as in chemical vapour deposition, if it's over 30 or if a dose of the precursor by itself still deposits over a quarter as much after 200 to 1,900 s of it, on the shared steps, which lack any traps or routes that this cycle's add. That deposit may then still be changing, by tenfold or more. What one reactant deposits otherwise is named at about that share, and etching is a net loss of the metal. Such rates assume an endless supply of gas. Self-limited growth needn't be saturated, since the cycle may clear the residues that stop a reactant by itself. A window is where growth is self-limited, the metal's share of the deposit is within 9 at.% of the film's, the precursor doesn't go on depositing with its residues, and no foreign solid is named. One is named only if it's favoured at the end of every dose (in unlimited growth, of the precursor's), among the elements and the incomplete set of compounds, nearly all binary, that were calculated. The face also has to hold over one atom a nm² of each of its foreign elements, even if only in whole ligands, so a solid may be favoured within a window too. Of several, the one that gains most for each of its atoms is named, though another may be more stable. Where the cycles swing, and no solid passes that test in all of them, one that passes it in over half of them is named. All four functionals put every checked deposition from a halide, a carbonyl or RuO4 too far uphill, by about half of its enthalpy's mean size, so a lack of growth, or etching, may be false even where they agree.", "doubt": "Growth counts as self-limited at 250 to 300 °C in r²SCAN+rVV10, though it's unlimited at a lower temperature. Only thresholds tell the two apart, so it may still rise in step with the dose. ", "rev-vdW-DF2": {"outcomes": {"50 to 75 °C": "no growth of Co, with solid C favoured", "100 °C": "unlimited growth, with solid C favoured", "125 °C": "no growth of Co, with solid C favoured", "150 to 175 °C": "unlimited growth, with solid C favoured", "200 °C": "no growth of Co, with solid C favoured", "225 to 650 °C": "no growth of Co, with solid C favoured; the precursor by itself deposits more if its residues can form Co2P"}, "°C": [100, 150, 200, 250, 300, 350, 400], "Co in a cycle": [0.16, 0.34, 0, 0, 0, 0, 0], "Co from the precursor alone": [1.2, 4.2, 3.6, 1.1, 1.2, 1.3, 1.4], "the same if its residues can form solids": [0.036, 0.59, 2.0, 5.6, 18, 44, 94], "still_changing_in_the_last_cycle": "75 to 125 and 175 °C", "earlier_cycles_that_did_grow_where_the_last_doesn't,_if_ten_or_more": {"75 °C": 13, "125 °C": 78}, "where_the_layer_swings_from_cycle_to_cycle_so_that_the_last_ones'_mean_is_given": "625 °C", "at_75_°C_where_the_cycles_give_no_growth": {"left_on_each_nm2": {"CHCCHCHC*": 3.3, "H*": 1.1, "C2H2*": 0.52, "F*": 0.23}, "most_limiting_step": "Co(PF3)4* → Co(PF3)3* + PF3*, in the dose and purge of CoH(PF3)4. Its barrier on the bare face is 0.55 eV. Made ten times faster both ways, it raises the growth a few cycles later from 0.038 to 0.084, the most of 28 tried that pile up no residue. Over the last 20 of 200 more cycles the mean growth is 0.045 with that haste, and 0.015 without."}}, "r²SCAN+rVV10": {"outcomes": {"50 to 75 °C": "self-limited growth", "100 °C": "self-limited growth, with solid Co2P favoured", "125 to 200 °C": "no growth of Co, with solid Co2P favoured", "225 °C": "unlimited growth, with solid Co2P favoured", "250 to 300 °C": "self-limited growth, with solid Co2P favoured", "325 to 450 °C": "unlimited growth, with solid Co2P favoured", "475 to 500 °C": "unlimited growth, with solid C favoured", "525 to 650 °C": "no growth of Co, with solid C favoured; the precursor by itself deposits more if its residues can form Co2P"}, "°C": [100, 150, 200, 250, 300, 350, 400], "Co in a cycle": [0.2, 0.021, 0.1, 0.41, 1.5, 1.1, 1.1], "Co from the precursor alone": [0.026, 0.028, 0.036, 0.059, 0.29, 1.1, 2.1], "the same if its residues can form solids": [0.021, 0.028, 0.047, 0.07, 0.11, 0.21, 0.94], "still_changing_in_the_last_cycle": "100, 175 to 200 and 300 to 450 °C", "earlier_cycles_that_did_grow_where_the_last_doesn't,_if_ten_or_more": {"125 °C": 16, "200 °C": 23}}, "optB88-vdW": {"outcomes": {"50 °C": "self-limited growth", "75 to 200 °C": "unlimited growth, with solid C favoured", "225 °C": "unlimited growth, with solid C favoured; the precursor by itself deposits more if its residues can form Co2P", "250 to 650 °C": "no growth of Co, with solid C favoured; the precursor by itself deposits more if its residues can form Co2P"}, "°C": [100, 150, 200, 250, 300, 350, 400], "Co in a cycle": [1.6, 0.67, 0.98, 0, 0, 0, 0], "Co from the precursor alone": [2.9, 24, 68, 4.2, 3.0, 2.8, 1.5], "the same if its residues can form solids": [0.16, 3.8, 20, 72, 210, 530, 930], "still_changing_in_the_last_cycle": "75 to 150 °C"}, "RPBE": {"outcomes": {"50 to 275 °C": "no growth of Co", "300 to 650 °C": "no growth of Co, with solid C favoured"}, "°C": [100, 150, 200, 250, 300, 350, 400], "Co in a cycle": [0, 0, 0, 0, 0, 0, 0], "Co from the precursor alone": [0, 0, 0, 0, 0, 0, 0], "at_400_°C_where_the_cycles_give_no_growth": {"left_on_each_nm2": {"C2*": 1.1, "C*": 1.1}}}, "rev-vdW-DF2, if every adsorbate crowds every other": {"50 °C": "self-limited growth, with solid C favoured", "75 to 175 °C": "unlimited growth, with solid C favoured", "200 to 225 °C": "no growth of Co, with solid C favoured", "250 to 650 °C": "no growth of Co, with solid C favoured; the precursor by itself deposits more if its residues can form Co2P"}}, "one_simulated_cycle": {"about": "Cycle 100 of rev-vdW-DF2's simulation at 100 °C, on each nm². Only the largest amounts are given.", "doses": [{"dose": "CoH(PF3)4", "gases_given_off_less_taken_up": {"PF3(g)": 0.64, "CoH(PF3)4(g)": -0.16, "H2(g)": 0.15}, "left_after_its_purge": {"CHCCHCHC*": 3.5, "P*": 0.32, "F*": 0.31, "H*": 0.16, "PF*": 0.11, "C*": 0.063}}, {"dose": "chd", "gases_given_off_less_taken_up": {"chd(g)": -15000000, "C6H6(g)": 15000000, "H2(g)": 15000000, "cyclo[CH2CH2CH2CH2CHCH](g)": 36}, "left_after_its_purge": {"CHCCHCHC*": 3.5, "P*": 0.32, "F*": 0.3, "H*": 0.26, "PF*": 0.11, "C2H2*": 0.054}}], "atoms_still_piling_up_in_each_cycle": {"C": 0.0052}}, "simulated_window_up_to_400_°C": {"rev-vdW-DF2": "none", "r²SCAN+rVV10": "50 to 75 °C", "optB88-vdW": "50 °C", "RPBE": "none", "agreement": "The functionals disagree on whether there is one.", "rev-vdW-DF2, if every adsorbate crowds every other": "none", "self-limited growth, without the window's other conditions": {"rev-vdW-DF2": "none", "r²SCAN+rVV10": "50 to 100 and 250 to 300 °C", "optB88-vdW": "50 °C", "RPBE": "none"}}}